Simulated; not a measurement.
{"material": "amorphous SiO₂/largely crystalline HfO₂ with an oxide layer of 75% B and 25% P", "family": "dipole layers between amorphous silica and largely crystalline hafnia", "design": {"dopant": "P", "codopant": "B", "share": 75}, "added_cations_1e14_per_cm2": {"B": 5.44, "P": 1.81}, "method": "Learned potentials made this structure. NEP89 quenched the two films, and PET-MAD relaxed them, and then, with every mass set to 25 u, melted the middle of the stack at 5000 K, held it at 3200 K for 4.5 ps, cooled it to 1400 K in 9 ps and then to 100 K, and relaxed it. r²SCAN at 500 eV (PAW, Γ point, dipole correction) then relaxed it for up to 12 steps, towards 0.12 eV/Å. Atoms tagged 0 stayed where the potentials put them, and those tagged 2 moved as one body. The undoped stacks' and crystalline oxides' values were calculated beforehand in the DFT code, with the same PAW files. A threshold shift is the vacuum step of a blank, which is the same stack with a layer of HfO₂, less this stack's. In trials with P alone, no chain of bonds joined the silica to the hafnia in 3 of 16 cells. The shift of such a cell is that of two separate faces with the oxide between them, and not of a bonded gate stack.", "check_against_measurements": "This method missed its check: for six elements, differences between mean shifts were 0.32 V off, where 0.25 was allowed and predicting no change gives 0.44. That supports a large change's direction, and not its size. The other quantities are unchecked. No measured shift was compared for B. No measured shift was compared for P.", "limits": "There is no silicon channel, gate metal or fixed charge, and the layer was put at the interface by hand. The potentials have no explicit long-range electrostatics. PET-MAD's energies favour large dipoles more than r²SCAN's do, so it probably exaggerates differences between layers. The slab's free faces can set its gap. The melt's height is fixed by an assumed volume for each oxide, which the added thickness mostly repeats.", "note": "This is one small glass. Its step scatters from glass to glass by 0.6 to 1.2 V, depending on the layer, so only the mean of many is a prediction. A state's shares are as the DFT code divides it among the atoms, and another division would give other shares.", "zero_of_the_shifts": "The blank only adds HfO₂ to HfO₂, which should shift nothing, yet its vacuum step lies 0.26 ± 0.05 V from that of the stack with no layer, for an unknown cause. So the zero of these shifts is unsure by about that much, and those from the blank were mostly more negative than the measured ones.", "threshold_shift_of_all_cells_V": {"mean": -0.31, "standard_error": 0.099, "cells": 124, "mean_from_the_stack_with_no_layer": -0.061}, "r2SCAN": {"vacuum_step_hafnia_less_silica_eV": -1.491, "slab_gap_eV": 4.348, "highest_filled_state_shares": {"O": 0.96, "Si": 0.0, "Hf": 0.02, "P": 0.01, "B": 0.01}, "lowest_empty_state_shares": {"O": 0.4, "Si": 0.0, "Hf": 0.59, "P": 0.0, "B": 0.01}, "threshold_shift_V": -0.153, "largest_force_left_eV_per_angstrom": 0.053, "dopants": {"B": {"effective_coordination_number": 2.95, "oxygen_bond_angstrom": 1.37, "share_of_its_oxygens_on_Si": 0.18, "share_of_its_oxygens_on_Hf": 0.82}, "P": {"effective_coordination_number": 3.98, "oxygen_bond_angstrom": 1.54, "share_of_its_oxygens_on_Si": 0.12, "share_of_its_oxygens_on_Hf": 0.88}}, "Si_O_Si_bridges": 44, "oxygens_on_one_Si": 8, "O_O_bonds": 0}, "structure_from_the_learned_potentials": {"cell_angstrom": [10.5, 10.5, 29.0], "elements": "O O O O O O Si Si Si O O O Si O Si Si Si Si O O O O O Si O O O Si O O Si O O O Si O O O Si O O Si O O O O O Si Si O Si O O O O O Si O O Si O Si O Si Si Si O O Si O O O O Hf Hf O Hf Hf O O Hf O O O Hf O O O O O O O Hf O Hf O O O O O Hf Hf O O O Hf Hf Hf O Hf O Hf O O O Hf O Hf O O O O O Hf O O O O O Hf O O Hf O Hf O O O Hf O O Hf Hf O O P B O O O O O O O O B B O O B P B O O B O", "tags": "1100110000001101000110000111010110110110110000010000101110000101010101111222211212222121212221212122212221121111211212122121111222121111111122121111111111111111111111", "positions_angstrom": [[0.511, 5.541, 12.171], [2.441, 6.063, 10.465], [2.245, 6.961, 5.909], [9.739, 0.756, 5.123], [0.975, 1.161, 11.082], [6.613, 10.016, 10.285], [4.377, 3.445, 6.691], [8.325, 4.834, 6.471], [2.793, 5.748, 6.838], [3.972, 4.904, 6.058], [1.731, 2.239, 8.761], [9.006, 8.667, 5.45], [4.325, 2.09, 11.289], [4.076, 1.379, 12.718], [6.05, 4.673, 8.699], [9.129, 9.286, 13.313], [5.438, 9.182, 6.527], [8.047, 7.608, 6.248], [8.058, 1.578, 6.894], [2.953, 2.916, 10.936], [4.304, 7.765, 10.656], [2.16, 9.079, 7.66], [0.265, 2.458, 6.699], [9.608, 6.411, 8.482], [4.755, 3.789, 8.251], [5.59, 3.147, 11.451], [1.85, 7.79, 12.666], [0.132, 10.296, 10.914], [3.973, 8.956, 5.852], [8.499, 4.192, 11.696], [6.451, 1.424, 6.771], [7.14, 3.876, 9.593], [3.398, 5.808, 12.786], [10.213, 9.863, 7.33], [9.933, 4.814, 11.138], [0.32, 3.615, 10.488], [1.187, 9.284, 5.252], [5.326, 5.803, 9.614], [7.785, 0.196, 11.131], [9.506, 5.06, 7.584], [9.521, 5.954, 10.03], [1.99, 6.256, 12.048], [5.422, 9.258, 8.17], [1.712, 4.614, 7.31], [3.032, 2.526, 6.577], [6.487, 8.022, 6.121], [5.645, 2.652, 6.059], [3.822, 6.542, 9.687], [9.346, 2.083, 6.033], [3.34, 6.514, 8.15], [2.411, 8.58, 6.124], [6.914, 4.845, 7.318], [6.688, 6.817, 12.878], [8.411, 7.38, 7.856], [0.837, 9.369, 9.816], [9.159, 0.046, 10.304], [1.495, 2.511, 10.336], [0.404, 7.352, 8.253], [8.251, 6.157, 5.534], [1.647, 2.975, 7.332], [6.047, 0.08, 5.968], [2.545, 8.878, 13.699], [5.942, 1.275, 8.304], [7.219, 3.295, 11.098], [10.173, 9.781, 5.709], [5.503, 0.039, 9.239], [8.738, 3.546, 5.55], [4.436, 0.84, 10.2], [0.667, 8.96, 8.274], [7.669, 1.775, 11.366], [2.294, 10.422, 13.289], [7.836, 9.887, 12.542], [5.902, 1.42, 17.011], [2.009, 4.38, 22.345], [9.006, 4.374, 22.351], [0.257, 0.238, 22.053], [0.262, 6.963, 23.446], [3.914, 3.043, 19.788], [2.744, 4.514, 16.095], [7.26, 5.489, 22.066], [1.975, 9.969, 16.771], [7.26, 0.24, 22.06], [5.511, 5.82, 23.877], [0.241, 2.96, 21.862], [3.758, 1.71, 23.446], [6.692, 3.205, 15.514], [2.007, 0.57, 23.863], [7.147, 9.734, 18.406], [5.506, 3.008, 23.83], [2.006, 3.78, 20.205], [2.017, 8.263, 23.809], [3.776, 8.212, 21.858], [0.253, 1.712, 23.445], [7.059, 7.135, 15.392], [3.767, 6.965, 23.446], [8.881, 7.68, 13.628], [9.012, 8.26, 23.823], [9.139, 5.185, 17.036], [2.013, 5.823, 23.869], [2.0, 3.01, 23.812], [5.512, 9.625, 22.342], [0.151, 3.034, 19.732], [9.008, 0.565, 23.871], [3.761, 0.24, 22.051], [5.517, 8.262, 23.821], [7.227, 3.12, 19.747], [7.037, 8.094, 19.677], [5.512, 4.374, 22.354], [3.25, 1.098, 19.395], [9.078, 0.026, 18.526], [9.362, 10.008, 14.705], [1.754, 2.692, 15.752], [5.503, 0.565, 23.869], [0.332, 3.679, 17.869], [8.795, 1.725, 19.466], [7.256, 1.711, 23.453], [5.502, 6.904, 19.582], [9.008, 9.624, 22.344], [10.466, 3.714, 15.591], [9.015, 5.818, 23.875], [3.766, 2.961, 21.865], [8.975, 4.169, 20.216], [3.764, 5.487, 22.061], [5.217, 0.221, 18.464], [10.117, 6.562, 18.775], [0.851, 1.136, 19.339], [2.241, 2.21, 13.949], [8.999, 3.008, 23.829], [7.254, 2.958, 21.868], [2.01, 9.629, 22.338], [2.079, 7.088, 20.01], [0.258, 5.486, 22.06], [3.797, 7.83, 19.446], [1.986, 9.719, 20.169], [0.463, 8.086, 19.701], [5.37, 9.386, 20.133], [2.819, 1.246, 16.678], [5.121, 5.388, 16.358], [7.09, 5.066, 16.176], [5.556, 4.183, 20.297], [0.256, 8.211, 21.86], [7.264, 6.965, 23.452], [4.775, 7.196, 12.486], [7.266, 8.209, 21.863], [8.908, 0.672, 16.689], [3.771, 5.14, 17.072], [2.029, 0.508, 19.644], [3.676, 9.322, 17.943], [2.05, 8.762, 15.241], [7.793, 6.666, 18.262], [4.002, 3.977, 18.074], [5.675, 1.734, 19.681], [10.382, 9.524, 12.321], [3.357, 6.42, 17.779], [9.058, 9.097, 20.107], [10.167, 4.194, 16.795], [9.04, 6.172, 18.091], [0.375, 9.351, 18.008], [4.149, 8.588, 13.637], [9.764, 0.358, 15.695], [7.691, 6.748, 14.059], [6.502, 2.595, 16.709], [8.098, 5.296, 14.318], [6.993, 3.484, 17.752], [2.865, 1.167, 13.326], [0.57, 0.772, 15.804]]}, "structure_after_r2SCAN": {"cell_angstrom": [10.5, 10.5, 29.0], "elements": "O O O O O O Si Si Si O O O Si O Si Si Si Si O O O O O Si O O O Si O O Si O O O Si O O O Si O O Si O O O O O Si Si O Si O O O O O Si O O Si O Si O Si Si Si O O Si O O O O Hf Hf O Hf Hf O O Hf O O O Hf O O O O O O O Hf O Hf O O O O O Hf Hf O O O Hf Hf Hf O Hf O Hf O O O Hf O Hf O O O O O Hf O O O O O Hf O O Hf O Hf O O O Hf O O Hf Hf O O P B O O O O O O O O B B O O B P B O O B O", "tags": "1100110000001101000110000111010110110110110000010000101110000101010101111222211212222121212221212122212221121111211212122121111222121111111122121111111111111111111111", "positions_angstrom": [[0.516, 5.494, 12.164], [2.434, 6.013, 10.441], [2.245, 6.961, 5.909], [9.739, 0.756, 5.123], [0.952, 1.144, 11.081], [6.591, 10.024, 10.287], [4.377, 3.445, 6.691], [8.325, 4.834, 6.471], [2.793, 5.748, 6.838], [3.972, 4.904, 6.058], [1.731, 2.239, 8.761], [9.006, 8.667, 5.45], [4.325, 2.073, 11.267], [4.144, 1.314, 12.679], [6.05, 4.673, 8.699], [9.113, 9.284, 13.315], [5.438, 9.182, 6.527], [8.047, 7.608, 6.248], [8.058, 1.578, 6.894], [2.933, 2.887, 10.966], [4.278, 7.739, 10.67], [2.16, 9.079, 7.66], [0.265, 2.458, 6.699], [9.608, 6.411, 8.482], [4.755, 3.789, 8.251], [5.591, 3.131, 11.423], [1.864, 7.723, 12.642], [0.121, 10.272, 10.916], [3.973, 8.956, 5.852], [8.49, 4.185, 11.688], [6.451, 1.424, 6.771], [7.143, 3.866, 9.579], [3.41, 5.732, 12.752], [10.213, 9.863, 7.33], [9.928, 4.794, 11.127], [0.305, 3.595, 10.469], [1.187, 9.284, 5.252], [5.324, 5.794, 9.626], [7.78, 0.18, 11.123], [9.506, 5.06, 7.584], [9.524, 5.95, 10.031], [1.997, 6.194, 12.028], [5.422, 9.258, 8.17], [1.712, 4.614, 7.31], [3.032, 2.526, 6.577], [6.487, 8.022, 6.121], [5.645, 2.652, 6.059], [3.813, 6.522, 9.686], [9.346, 2.083, 6.033], [3.34, 6.514, 8.15], [2.411, 8.58, 6.124], [6.914, 4.845, 7.318], [6.722, 6.739, 12.9], [8.411, 7.38, 7.856], [0.84, 9.359, 9.817], [9.148, 0.003, 10.294], [1.483, 2.49, 10.338], [0.404, 7.352, 8.253], [8.251, 6.157, 5.534], [1.647, 2.975, 7.332], [6.047, 0.08, 5.968], [2.587, 8.781, 13.672], [5.942, 1.275, 8.304], [7.223, 3.278, 11.081], [10.173, 9.781, 5.709], [5.491, 0.038, 9.23], [8.738, 3.546, 5.55], [4.403, 0.841, 10.158], [0.667, 8.96, 8.274], [7.682, 1.764, 11.339], [2.389, 10.314, 13.221], [7.826, 9.876, 12.534], [5.997, 1.244, 16.957], [2.017, 4.082, 22.312], [9.014, 4.076, 22.318], [0.265, -0.06, 22.02], [0.27, 6.665, 23.413], [3.922, 2.785, 19.752], [2.786, 4.348, 16.061], [7.268, 5.191, 22.033], [2.009, 9.808, 16.784], [7.268, -0.058, 22.027], [5.519, 5.522, 23.844], [0.249, 2.662, 21.829], [3.766, 1.412, 23.413], [6.789, 3.096, 15.512], [2.015, 0.272, 23.83], [7.177, 9.466, 18.327], [5.514, 2.71, 23.798], [2.011, 3.501, 20.182], [2.025, 7.965, 23.776], [3.784, 7.914, 21.825], [0.261, 1.414, 23.412], [7.019, 7.067, 15.422], [3.775, 6.667, 23.413], [8.856, 7.694, 13.696], [9.02, 7.963, 23.79], [9.213, 4.933, 17.023], [2.021, 5.526, 23.836], [2.008, 2.712, 23.779], [5.52, 9.327, 22.309], [0.164, 2.763, 19.7], [9.016, 0.267, 23.838], [3.769, -0.058, 22.018], [5.525, 7.964, 23.788], [7.243, 2.844, 19.715], [7.038, 7.84, 19.636], [5.52, 4.076, 22.321], [3.262, 0.839, 19.377], [9.097, -0.227, 18.503], [9.336, 10.059, 14.678], [1.821, 2.507, 15.752], [5.511, 0.267, 23.836], [0.379, 3.39, 17.83], [8.805, 1.441, 19.487], [7.264, 1.413, 23.42], [5.509, 6.656, 19.572], [9.016, 9.326, 22.311], [10.524, 3.507, 15.548], [9.023, 5.52, 23.842], [3.774, 2.663, 21.832], [8.993, 3.896, 20.179], [3.772, 5.189, 22.028], [5.282, -0.016, 18.356], [10.048, 6.31, 18.834], [0.864, 0.858, 19.308], [2.315, 2.075, 13.95], [9.007, 2.71, 23.796], [7.262, 2.66, 21.835], [2.018, 9.331, 22.305], [2.083, 6.848, 19.953], [0.266, 5.188, 22.027], [3.805, 7.603, 19.411], [2.014, 9.451, 20.137], [0.461, 7.832, 19.673], [5.407, 9.137, 20.074], [2.902, 1.058, 16.674], [5.153, 5.202, 16.364], [7.134, 4.963, 16.213], [5.567, 3.896, 20.271], [0.264, 7.913, 21.827], [7.272, 6.667, 23.42], [4.805, 7.093, 12.464], [7.274, 7.912, 21.83], [8.979, 0.602, 16.744], [3.798, 4.947, 17.057], [2.052, 0.247, 19.622], [3.702, 9.102, 17.902], [2.081, 8.674, 15.208], [7.757, 6.339, 18.156], [3.99, 3.781, 18.064], [5.688, 1.471, 19.602], [10.376, 9.492, 12.323], [3.38, 6.234, 17.747], [9.052, 8.841, 20.091], [10.221, 3.944, 16.763], [9.038, 5.881, 18.078], [0.37, 9.102, 17.98], [4.187, 8.455, 13.639], [9.797, 0.308, 15.71], [7.696, 6.71, 14.106], [6.58, 2.441, 16.683], [8.172, 5.283, 14.366], [7.03, 3.314, 17.755], [2.948, 1.064, 13.296], [0.624, 0.644, 15.829]]}, "run_times": ["melt and quench of 2 cells with the learned potential PET-MAD, 64 runs (166 atoms): 1,981 to 5,864 s each on 4 vCPUs (AMD EPYC, Intel Xeon).", "r²SCAN relaxation, 127 runs (166 atoms): 99 to 917 s each on 16 vCPUs (AMD EPYC, Intel Xeon).", "HSE06 single point, 4 runs (166 atoms): 399 to 1,049 s each on 16 vCPUs (AMD EPYC, Intel Xeon)."]}